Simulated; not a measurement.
{"formula": "Sr2AuAl7", "space_group": "P4mm", "property": "surface energy and work function", "of": {"face": "(0 0 1)", "terminations": ["half a plane of Sr, with Al at 1.28 Å beneath it as cut", "half a plane of Sr, with Al at 1.36 Å beneath it as cut"]}, "method": {"name": "r²SCAN on a slab", "program": "dft", "known_error": "In our r²SCAN tests, work functions were 0.2 eV too low on average and up to 0.7 (37 faces of 16 crystals), and five elements' mean surface energies within 21% of measurement; compounds' are untested."}, "notes": ["The surface stress is rough: in our test on one face of a metal, it went from 0.8 to 1.9 N/m with the mesh and the thickness.", "The cut leaves half of one plane on each side, and a face that ends in a whole plane can have very different values.", "The cut breaks 42.4 Sr–Al (3.33 to 3.66 Å) and 5.3 Al–Al (2.64 Å) bonds per nm², for the two new faces together.", "The slab's two sides differ, so its energy and stress are their means, and any pair of numbers is in the order of the terminations.", "The slab is bare and stoichiometric. A learned potential (PET-OMat) chose its cut and starting positions, from which r²SCAN relaxed it, with its middle held. A reconstruction may have been missed, and no other thickness was tried.", "The values leave out spin–orbit coupling."], "caution": "The crystal's structure or ground state is in some doubt; see the notes after the results.", "values": {"mean_surface_energy_J_per_m2": 1.14, "work_function_eV": [2.6, 2.88], "mean_tensile_surface_stress_averaged_over_directions_N_per_m": 0.7, "outer_atoms_move_out_from_slab_middle_A": [{"Sr": -0.27}, {"Sr": -0.27}]}, "structure": {"cell": {"a": 4.343, "c": 11.492}, "sites": [["Sr", "1a", 0, 0, 0], ["Sr", "1b", 0.5, 0.5, 0.4958], ["Au", "1a", 0, 0, 0.378], ["Al", "1a", 0, 0, 0.6019], ["Al", "1b", 0.5, 0.5, 0.1115], ["Al", "1b", 0.5, 0.5, 0.8815], ["Al", "2c", 0.5, 0, 0.2505], ["Al", "2c", 0.5, 0, 0.7439]], "relaxed_in": "r²SCAN", "starting_structure": "a guess, made by putting other elements into another crystal's structure, and relaxing or resizing it with learned potentials", "slab": {"atoms": 20, "thickness_A": 11.5, "surface_cell": {"a": 4.34, "b": 8.69, "gamma": 90.0}}}, "ground_state": {"method": "r²SCAN", "program": "dft", "energy_above_hull_meV_per_atom": 0, "magnetic_order": "none"}, "notes_on_the_results": {"notes": ["Another cut of this face gives 1.13 J/m², as the mean of its two sides.", "The remaining notes are on the crystal's structure and ground state.", "Learned potentials relaxed some other structures of this formula and put them higher, and DFT didn't calculate them, so one may still be lower."]}, "run_times": {"this_property": ["The learned potential PET-OMat, first guess at the structure, which DFT may not use (10 atoms): 9 s on 4 vCPUs (AMD EPYC).", "The learned potential PET-OMat, screening and relaxations of candidate slabs, 3 runs (at most 112 atoms): from 19 s (1 face) to 5.5 min (13 faces) on 16 vCPUs, summing to 6.4 min.", "r²SCAN relaxation in a fixed cell, 4 runs (cell with vacuum): from 10 s (10 atoms, 81 k-points, 4 steps) to 55 s (40 atoms, 18 k-points, 6 steps) on 16 vCPUs (AMD EPYC), summing to 2.6 min.", "r²SCAN single point, 7 runs: from 9 s (10 atoms, 1,014 k-points) to 54 s (40 atoms, 45 k-points, cell with vacuum) on 16 vCPUs (AMD EPYC), summing to 3.1 min.", "r²SCAN single point (10 atoms, 169 k-points, cell with vacuum): 15 s on 4 vCPUs (AMD EPYC).", "Together these used 3.2 vCPU-hours.", "These runs were for 4 cuts of its faces together."]}}